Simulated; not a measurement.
{"formula": "TaMn4Ni15", "space_group": "P4/mmm", "property": "Bader charges", "method": {"name": "r²SCAN, with Bader's analysis of the density", "program": "our DFT code", "known_error": "In our tests on over 100 crystals, our DFT code's and VASP's mean charges of an element differed by 0.01 e in the median, and by about 0.3 e at most, in perchlorates, where our DFT code's match a calculation with all the electrons."}, "notes": ["Sites are numbered by element in the order of the structure's list, and are given only where an element's atoms differ by 0.05 e or more.", "A Bader charge is not an oxidation state: in a salt it's usually smaller, and in an alloy it also counts how the atoms share the space.", "Our own script averages the atoms' charges, and gives any maximum of the density on a bond between two like atoms of a non-metal or metalloid to those atoms.", "Electrons between the atoms, as in an electride, count as an atom's unless the density has a maximum there.", "The values leave out spin–orbit coupling.", "The remaining notes are on the crystal's structure and ground state.", "r²SCAN can give a metal moments that are too large, or that the real one lacks, and can choose the wrong order."], "caution": "The crystal's structure or ground state is in some doubt; see the notes after the results.", "structure": {"cell": {"a": 3.575, "c": 17.777}, "sites": [["Ta", "1a", 0, 0, 0], ["Mn", "2g", 0, 0, 0.2049], ["Mn", "2g", 0, 0, 0.4013], ["Ni", "1c", 0.5, 0.5, 0], ["Ni", "2e", 0, 0.5, 0.5], ["Ni", "2h", 0.5, 0.5, 0.2016], ["Ni", "2h", 0.5, 0.5, 0.4009], ["Ni", "4i", 0, 0.5, 0.1025], ["Ni", "4i", 0, 0.5, 0.3023]], "relaxed_in": "r²SCAN", "starting_structure": "a calculated one from the Alexandria database"}, "values": {"mean_charges_e": {"Ta": 1.36, "Mn": 0.68, "Ni": -0.27}, "charges_of_unlike_sites_e": {"Ni1": -0.46, "Ni2": -0.23, "Ni3": -0.23, "Ni4": -0.22, "Ni5": -0.34, "Ni6": -0.23}, "mean_basin_volumes_Å3": {"Ta": 12.2, "Mn": 10.1, "Ni": 11.6}}, "ground_state": {"method": "r²SCAN", "program": "our DFT code", "energy_above_hull_meV_per_atom": 6, "magnetic_order": "ferromagnetic", "kind_of_order_is_decided_in_this_method": false}, "notes_on_the_results": {"notes": ["The remaining notes are on the crystal's structure and ground state.", "The magnetic order is undecided, since the lowest states are too close to rank with confidence."]}, "run_times": {"this_property": ["Our DFT code, r²SCAN single point with Bader charges (20 atoms, 968 k-points, spin-polarised): 2.0 min on 16 vCPUs (AMD EPYC)."]}}